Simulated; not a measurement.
{"formula": "Ga2AlAsSe3", "space_group": "Cm", "property": "Raman spectrum", "method": {"name": "harmonic modes at Γ, from force constants by displacements in r²SCAN+rVV10, and Born charges and Raman tensors by perturbation theory in r²SCAN, with Placzek's formula for a powder's areas at 532 nm and 300 K, off resonance", "program": "The DFT code, with our own scripts for the modes, their symmetries and their areas", "known_error": "In our tests on 40 insulators, half of 110 measured Raman lines were met within 1.4%, and nine in ten within 7%; the line of largest area was the one that is measured strongest in 8 of 10 crystals (whose spectra we took from memory), and no efficiency was set against a measured one."}, "notes": ["Strongest means of largest area. Widths aren't calculated, and a narrow line may stand taller.", "Only a few kinds of bond are examined in naming a mode's motion, so it may also stretch others.", "Stability away from Γ wasn't calculated."], "caution": "Some of these results are doubtful; see the notes after them.", "values": {"lines_allowed_by_symmetry": 18, "strongest_line_cm-1": 119, "strongest_line_percent_of_area": 32, "strongest_line_efficiency_1e-9_per_cm_per_sr": 1900, "total_efficiency_1e-9_per_cm_per_sr": 6100, "lines": [{"frequency_cm-1": 47, "symmetry": "A″", "area_percent_of_strongest": null, "kinetic_energy_and_motion": "Se 76%"}, {"frequency_cm-1": 64, "symmetry": "A′", "area_percent_of_strongest": 33, "kinetic_energy_and_motion": "Se 65%, Ga 20%"}, {"frequency_cm-1": 74, "symmetry": "A″", "area_percent_of_strongest": 3, "kinetic_energy_and_motion": "Ga 41%, Se 34%, As 20%"}, {"frequency_cm-1": 86, "symmetry": "A″", "area_percent_of_strongest": 9, "kinetic_energy_and_motion": "Se 64%, Ga 19%, Al 15%"}, {"frequency_cm-1": 93, "symmetry": "A′", "area_percent_of_strongest": 22, "kinetic_energy_and_motion": "Se 46%, Ga 45%"}, {"frequency_cm-1": 119, "symmetry": "A′", "area_percent_of_strongest": 100, "kinetic_energy_and_motion": "Se 60%, Ga 23%"}, {"frequency_cm-1": 171, "symmetry": "A′", "area_percent_of_strongest": 60, "kinetic_energy_and_motion": "Se 85%"}, {"frequency_cm-1": 191, "symmetry": "A′", "area_percent_of_strongest": 10, "kinetic_energy_and_motion": "Se 63%, As 27%"}, {"frequency_cm-1": 204, "symmetry": "A′", "area_percent_of_strongest": 16, "kinetic_energy_and_motion": "Se 57%, Ga 26%, As 16%; stretches Ga–Se"}, {"frequency_cm-1": 217, "symmetry": "A″", "area_percent_of_strongest": 7, "kinetic_energy_and_motion": "Se 50%, Ga 49%; stretches Ga–Se"}, {"frequency_cm-1": 218, "symmetry": "A′", "area_percent_of_strongest": 14, "kinetic_energy_and_motion": "Se 37%, Ga 35%, As 26%; stretches Ga–Se"}, {"frequency_cm-1": 249, "symmetry": "A′", "area_percent_of_strongest": 4, "kinetic_energy_and_motion": "Ga 66%, Se 29%; stretches Ga–Se"}, {"frequency_cm-1": 253, "symmetry": "A″", "area_percent_of_strongest": 7, "kinetic_energy_and_motion": "As 51%, Ga 46%"}, {"frequency_cm-1": 262, "symmetry": "A′", "area_percent_of_strongest": 5, "kinetic_energy_and_motion": "Ga 52%, As 36%"}, {"frequency_cm-1": 281, "symmetry": "A″", "area_percent_of_strongest": 3, "kinetic_energy_and_motion": "Al 73%, Se 25%; stretches Al–Se"}, {"frequency_cm-1": 290, "symmetry": "A′", "area_percent_of_strongest": 10, "kinetic_energy_and_motion": "Ga 63%, Se 29%; stretches Ga–Se"}, {"frequency_cm-1": 340, "symmetry": "A′", "area_percent_of_strongest": "<1", "kinetic_energy_and_motion": "Al 80%, As 17%"}, {"frequency_cm-1": 421, "symmetry": "A′", "area_percent_of_strongest": 10, "kinetic_energy_and_motion": "Al 83%, Se 16%; stretches Al–Se"}], "optical_modes_by_where_symmetry_allows_them": {"Raman and infrared": "12A′ + 6A″"}, "mean_electronic_permittivity": 7.32}, "structure": {"cell": {"a": 13.002, "b": 3.873, "c": 6.789, "beta": 99.18}, "sites": [["Ga", "2a", 0, 0, 0], ["Ga", "2a", 0.4921, 0, 0.5077], ["Al", "2a", 0.2289, 0, 0.7672], ["As", "2a", 0.4212, 0, 0.8173], ["Se", "2a", 0.1817, 0, 0.0811], ["Se", "2a", 0.681, 0, 0.548], ["Se", "2a", 0.9214, 0, 0.3102]], "relaxed_in": "r²SCAN+rVV10", "starting_structure": "a calculated one, made by putting other elements into a structure from the Materials Project or the Crystallography Open Database and relaxing it with the learned potential PET-OMat"}, "ground_state": {"method": "r²SCAN+rVV10", "program": "dft", "energy_above_hull_meV_per_atom": 28, "magnetic_order": "none"}, "notes_on_the_results": {"notes": ["Its lines under 50 cm⁻¹ aren't counted among the strongest, in the shares or in the efficiencies. They lie close to the laser's own line, and their areas go nearly as the inverse square of an unsure frequency. As calculated, and in percent of the strongest line above 50 cm⁻¹, the area is 18 at 47 cm⁻¹.", "In the vibration at 119 cm⁻¹, with the largest move of an atom taken as 0.1 Å, the first-order changes of length include 0.00 to +0.02 Å for Ga–Se (2.34 to 2.48 Å long, and changing most at 2.45).", "For the three strongest lines above 50 cm⁻¹, the sites with at least 15% of the kinetic energy are: Se3 (54%) in the A′ line at 119 cm⁻¹; Se2 (43%) and Se1 (42%) in the A′ line at 171 cm⁻¹; Se2 (29%) and Se1 (23%) in the A′ line at 64 cm⁻¹. An element's sites are numbered in the structure's order.", "With a least direct gap of only 0.96 eV in r²SCAN+rVV10, the Raman strengths are rough, and in our test a gap of 1.2 eV gave ZnO the wrong strongest line. They grow fast as a gap narrows, so any error in the gap shows in them, and a laser of 2.33 eV that is near the real gap, or above it, gives other strengths, by resonance.", "Polar modes are given at their transverse frequencies, with only the Raman area that is scattered within about 15 cm⁻¹ of those. Their longitudinal and oblique waves scatter at other frequencies, up to 431 cm⁻¹, and are left out of the lines, the total and the shares.", "The remaining notes are on the crystal's structure and ground state.", "At its size, the gap in r²SCAN+rVV10 is typically 20 to 40% too narrow, by our tests, and can be under half the real one."]}, "run_times": {"this_property": ["r²SCAN+rVV10 finite-difference Γ-point phonons with their ground state (7 atoms, 128 k-points): 87 s on 16 vCPUs (AMD EPYC).", "r²SCAN DFPT permittivity and Born charges with their ground state (7 atoms, 128 k-points, 363-point k-mesh for the density and further k-points of its own for the field's response): 92 s on 16 vCPUs (AMD EPYC).", "r²SCAN DFPT Raman tensors and χ⁽²⁾ with their ground state (7 atoms, 144 k-points, 726-point k-mesh for the density and further k-points of its own for the field's response): 4.5 min on 16 vCPUs (AMD EPYC).", "Together these used 2.0 vCPU-hours."]}}